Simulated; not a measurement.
{"formula": "RbGeVTe3", "space_group": "P2_1/m", "property": "effective masses", "method": {"name": "r²SCAN+rVV10 without spin–orbit coupling or phonons, as the bare bands' conductivity masses, averaged over each edge's carriers at 300 K", "program": "The DFT code and BoltzTraP2 26.3.1"}, "notes": ["A carrier's mass is the harmonic mean over directions.", "The distance to the next band is the least at one k-point, among the states within 0.1 eV of the edge.", "A density-of-states mass is that of one band with both spins which would hold as many carriers.", "Spin–orbit coupling on its heavy atoms can change the masses markedly.", "The moments are held in their order, which a real crystal may have lost at 300 K. Another order, even of nearly the same energy, can halve or double a heavy mass.", "Values are capped at 50 mₑ. A heavier mass is only rough, and the interpolation's noise can make it far too light.", "Coordinates of k are in the reciprocal axes of the conventional cell.", "The remaining notes are on the crystal's structure and ground state.", "r²SCAN+rVV10 can choose the wrong magnetic order, or give one to a crystal that really has none."], "caution": "Some of these results are doubtful; see the notes after them.", "structure": {"cell": {"a": 9.137, "b": 4.067, "c": 11.12, "beta": 113.21}, "sites": [["Rb", "2e", 0.0656, 0.25, 0.2776], ["Ge", "2e", 0.4323, 0.25, 0.5493], ["V", "2e", 0.5243, 0.25, 0.1319], ["Te", "2e", 0.2864, 0.25, 0.8978], ["Te", "2e", 0.6404, 0.25, 0.7943], ["Te", "2e", 0.7484, 0.25, 0.4063]], "relaxed_in": "r²SCAN+rVV10", "starting_structure": "a calculated one from the Alexandria database"}, "values": {"electron_mass_mₑ": 6.4, "electron_masses_by_direction_mₑ": {"along b": 3.3, "along a": 6.3, "normal to the ab plane": "over 50"}, "electron_density_of_states_mass_mₑ": 6.1, "effective_density_of_conduction_states_at_300_K_per_cm3": 3.7e+20, "conduction_bottom_at": "near k = (0, 0.29, 0.03)", "distance_to_the_next_conduction_band_of_its_spin_eV": 0.0, "distance_to_the_conduction_bottom_of_the_other_spin_eV": 0.81, "hole_mass_mₑ": 0.9, "hole_masses_by_direction_mₑ": {"along b": 0.39, "along c": 1.3, "normal to the bc plane": 29}, "hole_density_of_states_mass_mₑ": 2.2, "effective_density_of_valence_states_at_300_K_per_cm3": 8e+19, "valence_top_at": "zone-boundary point k = (0.5, 0, 0)", "distance_to_the_next_valence_band_of_its_spin_eV": 0.26, "distance_to_the_valence_top_of_the_other_spin_eV": 0.02}, "ground_state": {"method": "r²SCAN+rVV10", "program": "dft", "energy_above_hull_meV_per_atom": 42, "magnetic_order": "ferromagnetic", "kind_of_order_is_decided_in_this_method": false}, "notes_on_the_results": {"notes": ["The conduction band comes within 0.02 eV of its bottom at a point near k = (0, 0.3, 0.48) too.", "Electrons, whose edge lies at a point near k = (0, 0.29, 0.03): 3.30 mₑ along b, 6.30 along a and 250 normal to the ab plane, with a harmonic mean of 6.44. Their band comes within 0.02 eV of that edge at a point near k = (0, 0.3, 0.48). Their density-of-states mass, that of one band with both spins which would hold as many carriers as all their valleys do, is 6.05 mₑ. At the edge's own wavevector, the next band of its spin lies 0.36 eV higher. Among the states within 0.1 eV of the edge, that vertical distance falls to zero. The other spin's edge lies about 0.81 eV higher.", "HSE06 puts the conduction bottom at zone-boundary point k = (0.5, 0, −0.5), so the electrons' masses may differ from these.", "The gap of these bands, 0.26 eV, is well under HSE06's, 0.44, but HSE06 can overstate the gaps of such compounds, so either may be the nearer.", "The real crystal may be a metal, without these band edges.", "The remaining notes are on the crystal's structure and ground state.", "The magnetic order is undecided, since the lowest states are too close to rank with confidence.", "Calculated moments can open a gap as narrow as this crystal's in one that is really a metal, as r²SCAN's do in TaSe₂, though a real gap may also be wider."], "on_the_method": {"known_error": "We have no test on magnets or on bands as narrow as its electrons', whose masses depend strongly on the functional, and whose real carriers often hop as small polarons."}}, "run_times": {"this_property": ["r²SCAN+rVV10 single point with band energies, 7 runs (12 atoms, 120 k-points, spin-polarised): from 8 s (bands at 1 k-point) to 98 s (bands at 320 k-points) on 16 vCPUs, summing to 5.7 min.", "BoltzTraP2, band interpolation and Boltzmann transport (12 atoms, 6 bands, 817 irreducible k-points): 38 s on 4 vCPUs (Intel Xeon).", "Together these used 93 vCPU-minutes."]}}